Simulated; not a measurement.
{"fragment": "SiC", "formula": "SiC", "face": "Ru(0001)", "about": "Part of a survey of atoms and small clusters of C, B, Si and P, some with N or O, which a precursor or co-reactant might leave in the thermal atomic layer deposition of Ru on itself. The slab was cut from the crystal at rev-vdW-DF2's lattice (a = 2.711, c = 4.276 Å), and is 6.4 Å thick, with its lowest 50% of atoms held. In rev-vdW-DF2's tests of this slab with Cl, CO and an adatom, a finer k-mesh than the energies' moved an energy of adsorption by up to 0.01 eV (0.5%), a wider cell (where the site was the same) by 0.01 eV (0.6%), and more held layers by 0.07 eV (3.3%), where the percentages are of those energies' mean size.", "method": "Plane-wave PAW DFT. rev-vdW-DF2 made the structures and vibrations, from starts that learned potentials proposed, and r²SCAN+rVV10, optB88-vdW and RPBE are single points on those structures. optB88-vdW is close kin to rev-vdW-DF2, so their agreement shows little, and RPBE has no dispersion, so it binds large fragments too weakly. A star marks what is adsorbed. Each fragment is alone in its cell on a clean face, where a film that grows is crowded and rough. Energies are electronic, with no zero-point energy unless they say so. The slab is Ru64, with its lowest 32 atoms held, in a cell of 1.02 nm² by 22.5 Å, with a dipole correction. Its k-mesh is 2×2 shifted for structures and 3×3 shifted for energies, which are extrapolated from a Gaussian smearing of 0.2 eV. Each energy had a search for lower electronic states. rev-vdW-DF2's also tested for a magnet, and the other methods have spin only where it found one. Free molecules and solids were relaxed in rev-vdW-DF2 too, in cells and meshes of their own, and each method has one cutoff for them and the slab. Atoms count as bonded within 1.22 times the sum of their covalent radii plus 0.1 Å, and hollows of different stacking aren't told apart. Wavenumbers are with the slab held still, so by the reduced mass the stretch of a bond to one of its atoms is too low, by up to about half where that atom is much the lighter.", "search": "The learned potential PET-MAD relaxed 40 starts, which were made by docking it at random sites. It then tried 16 changes to the lowest. Another learned potential relaxed 48 more starts. DFT relaxed 2 of the proposed structures.", "known_errors": ["Against 9 binding energies of H, O and small molecules on Ru, Rh and Ir, derived from measurements, the mean absolute error was 0.33 eV (29% of the mean size) in rev-vdW-DF2, 0.49 (43%) in r²SCAN+rVV10, 0.33 (29%) in optB88-vdW and 0.29 (25%) in RPBE. In rev-vdW-DF2, all of them were too strong. RPBE's error is mostly that of NH₃ and two alkanes, which it binds too weakly or not at all. In rev-vdW-DF2, 7 differences between them of over 0.2 eV (0.61 on average) were 25% off, and 100% had the right sign. So rev-vdW-DF2 missed our pass mark (0.2 eV and 25%, with differences under 50% off and 85% right in sign). Trends between faces are barely tested. No measured case had a halogen, a precursor or a large ligand, or was on Mo or a compound.", "No measured case had B, Si, P, a bare cluster or a C–C scission, and the error in an energy of formation grows with each atom.", "A random 75 early fragments were searched again, about three times as hard and from another seed. In rev-vdW-DF2 that found a state over 0.1 eV lower (3% of a mean formation energy) in 6 of them, by at most 0.8 eV. The larger ones among them had had about 50 to 65 starts on PET-MAD, where later ones have 112."], "formation_energy_eV": {"reaction": "CH4(g) + SiH4(g) → SiC* + 4 H2(g)", "rev-vdW-DF2": 0.16, "r²SCAN+rVV10": 0.28, "optB88-vdW": 0.33, "RPBE": 0.84, "range": "0.68 eV, 169% of their mean size (0.17 eV without RPBE)", "signs": "agree"}, "in_rev-vdW-DF2": {"bonded": "C to 3 Ru; Si to 3 Ru", "bonds_to_the_slab_Å": {"C1–Ru(s)": [1.96, 2.02, 2.02], "Si2–Ru(s)": [2.44, 2.59, 2.59]}, "own_bonds_Å": {"C1–Si2": 1.91}, "bader_charge_e": -0.35, "bader_charges_e": {"C1": -1.16, "Si2": 0.8}, "work_function_eV": {"clean": 5.3, "with_it": 5.28}, "d_band_centre_of_the_bonded_atoms_when_clean_eV": -1.46, "largest_move_of_a_slab_atom_Å": 0.12, "wavenumbers_cm-1": "117 220 266 418 484 689", "poses_and_their_eV_above_it_on_the_structures_mesh": [["C to 3 Ru; Si to 3 Ru", 0.0], ["C to 3 Ru; Si to 3 Ru", 0.32]], "structure_Å": "C1 0.00 0.00 1.20; Si2 1.49 0.87 2.02; Ru(s) -1.40 -0.81 0.10; Ru(s) 1.45 -0.82 0.06; Ru(s) 0.01 1.67 0.05; Ru(s) 2.75 1.59 0.06"}, "run_times": ["a search for a fragment's poses with the learned potential PET-MAD (66 atoms): 76 s on 16 vCPUs (AMD EPYC).", "relaxations with a learned potential, and not DFT (66 atoms): 6 s on one shared H100.", "rev-vdW-DF2 relaxation of a slab, 3 runs (64 to 66 atoms): 29 to 58 s each on 16 vCPUs (AMD EPYC).", "rev-vdW-DF2 single point on a slab, with a search for lower electronic states, 3 runs (64 to 66 atoms): 16 to 687 s each on 16 vCPUs (AMD EPYC, Intel Xeon).", "r²SCAN+rVV10 single point on a slab, with a search for lower electronic states, 2 runs (64 to 66 atoms): 130 to 202 s each on 16 vCPUs (AMD EPYC, Intel Xeon).", "optB88-vdW single point on a slab, with a search for lower electronic states, 2 runs (64 to 66 atoms): 32 to 50 s each on 16 vCPUs (AMD EPYC).", "RPBE single point on a slab, with a search for lower electronic states, 2 runs (64 to 66 atoms): 24 to 69 s each on 16 vCPUs (AMD EPYC, Intel Xeon).", "rev-vdW-DF2 force constants of an adsorbate by finite differences in the DFT code (66 atoms): 206 s on 16 vCPUs (Intel Xeon)."]}